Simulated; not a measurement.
{"formula": "MgHfIn2", "space_group": "P4/mmm", "property": "plasma frequency and Fermi velocity", "method": {"name": "r²SCAN", "program": "The DFT code and BoltzTraP2 26.3.1", "known_error": "In our tests on 28 metals, its plasma frequencies missed the measured ones by 13% in the median and were mostly too high, most of all in the magnets Fe and FeSn, at 1.7 and 2.6 times the measured."}, "notes": ["BoltzTraP2 interpolated the bands from 216 irreducible k-points. The sums over the Fermi surface are at 300 K, without spin–orbit coupling. The plasma frequency is Drude's, unscreened. All electrons are taken to have one mean free path λ, which isn't calculated. Correlations that make electrons heavier are left out."], "caution": "The crystal's structure or ground state is in some doubt; see the notes after the results.", "values": {"plasma_frequency_eV": 4.76, "rms_fermi_velocity_1e5_m_per_s": 6.6, "resistivity_times_mean_free_path_1e-16_ohm_m2": 15.2, "lowest_plasma_frequency_eV": 4.64, "highest_plasma_frequency_eV": 5.0, "resistivity_times_mean_free_path_along_best_axis_1e-16_ohm_m2": 13.5, "resistivity_times_mean_free_path_along_worst_axis_1e-16_ohm_m2": 16.2}, "structure": {"cell": {"a": 3.134, "c": 8.898}, "sites": [["Mg", "1a", 0, 0, 0], ["Hf", "1b", 0, 0, 0.5], ["In", "2h", 0.5, 0.5, 0.252]], "relaxed_in": "r²SCAN", "starting_structure": "a calculated one from the Alexandria database"}, "ground_state": {"method": "r²SCAN", "program": "dft", "energy_above_hull_meV_per_atom": 71, "magnetic_order": "none"}, "notes_on_the_results": {"notes": ["The plasma frequency is 4.64 eV in the ab plane and 5.00 along c, with a root mean square of 4.76. On their own k-mesh, these sums have 0.44 states per eV and atom at the Fermi level.", "The resistivity times λ is 16.2 × 10⁻¹⁶ Ω m² in the ab plane and 13.5 along c, with a harmonic mean of 15.2.", "The remaining notes are on the crystal's structure and ground state.", "The crystal's relaxation moved far from the starting structure.", "Another structure of this formula, one from Alexandria in space group P4/mmm too but with its atoms arranged differently, lies 65 meV per atom below the crystal."]}, "run_times": {"this_property": ["r²SCAN single point with band energies, 3 runs (4 atoms, 486 k-points): from 10 s (bands at 98 k-points) to 28 s (bands at 320 k-points) on 4 vCPUs (Intel Xeon), summing to 52 s.", "BoltzTraP2, band interpolation and Boltzmann transport, 2 runs (4 atoms): 6 s (4 bands, 98 irreducible k-points) and 7 s (5 bands, 216 irreducible k-points) on 4 vCPUs (AMD EPYC).", "Together these used 4.3 vCPU-minutes."]}}